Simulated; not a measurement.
{"formula": "Ga4SnSb2Se", "space_group": "I-42m", "property": "quasiparticle band gap", "method": {"name": "G₀W₀ from r²SCAN, without phonons or spin–orbit coupling, but for the values that name the coupling", "program": "dft", "known_error": "In our tests on 16 semiconductors with heavy atoms, none an oxide, G₀W₀ from r²SCAN missed the measured band gap by 0.2 eV on average without spin–orbit coupling, and by 0.13 with it."}, "notes": ["For the gap with spin–orbit coupling, each band edge is moved as the coupling moves it in r²SCAN.", "The DFT code gives the quasiparticle levels, and our own scripts extrapolate them in plane waves and k-points and interpolate them onto a denser mesh of k-points.", "The remaining notes are on the crystal's structure and ground state.", "The ground state's two gaps alone don't show whether spin–orbit coupling has inverted the bands."], "structure": {"cell": {"a": 6.032, "c": 12.081}, "sites": [["Ga", "8i", 0.2473, 0.2473, 0.3778], ["Sn", "2a", 0, 0, 0], ["Sb", "4d", 0, 0.5, 0.25], ["Se", "2b", 0, 0, 0.5]], "relaxed_in": "r²SCAN+rVV10", "starting_structure": "a calculated one from the Alexandria database"}, "values": {"band_gap_eV": 0.61, "gap_type": "direct", "valence_top_at": "Γ", "conduction_bottom_at": "Γ", "least_direct_gap_eV": 0.61, "numerical_error_eV": 0.06, "quasiparticle_weight_at_valence_top": 0.74, "quasiparticle_weight_at_conduction_bottom": 0.75, "gap_between_the_same_states_in_r²SCAN_eV": 0.35, "gap_between_the_same_states_with_bare_exchange_eV": 4.8, "band_gap_with_spin_orbit_eV": 0.49, "least_direct_gap_with_spin_orbit_eV": 0.49}, "ground_state": {"method": "r²SCAN+rVV10", "program": "dft", "energy_above_hull_meV_per_atom": 47, "band_gap_eV": 0.35, "band_gap_with_spin_orbit_eV": 0.23, "magnetic_order": "none"}, "notes_on_the_results": {"notes": ["G₀W₀ starts from r²SCAN without rVV10, whose gap on this structure is 0.35 eV.", "On 75 k-points, with the screening and the empty bands cut off at 100 eV, G₀W₀'s gap is an unconverged 0.74 eV. Extrapolating the mesh, from 32 and 75 points, changes that by +0.03 eV. Extrapolating the basis, by runs with harder PAW files and cutoffs of up to 260 eV on a coarser mesh, and by a remainder that is fitted to higher cutoffs in small cells, changes it by −0.16 eV. The numerical error is about ±0.06 eV, mostly from the basis.", "With the coupling, r²SCAN's least direct gap is 0.23 eV. Its bands are taken not to be inverted, since the states on the gap's two sides don't exchange their weights on the elements."]}, "run_times": {"this_property": ["G₀W₀@r²SCAN quasiparticle energies with their ground state, 4 runs (8 atoms): from 11 s (4 k-points, 555 bands, 100 eV screening cutoff) to 38 s (32 k-points, 555 bands, 100 eV screening cutoff) on 4 vCPUs (AMD EPYC), summing to 1.8 min.", "G₀W₀@r²SCAN quasiparticle energies with their ground state, 2 runs (8 atoms): 45 s (4 k-points, 2,174 bands, 260 eV screening cutoff) and 46 s (75 k-points, 555 bands, 100 eV screening cutoff) on 16 vCPUs (AMD EPYC).", "r²SCAN+rVV10 single point with band energies (8 atoms, 5×5×5 k-mesh, bands at 11 k-points): 7 s on 4 vCPUs (Intel Xeon 6975P-C).", "r²SCAN single point, 2 runs (8 atoms): 7 s (75 k-points) and 12 s (200 k-points) on 4 vCPUs (AMD EPYC).", "r²SCAN single point with band energies, 4 runs (8 atoms): from 5 s (75 k-points, bands at 7 k-points) to 19 s (5×5×5 k-mesh, bands at 70 k-points) on 4 vCPUs (AMD EPYC), summing to 43 s.", "r²SCAN+SOC single point with band energies (8 atoms, 75 k-points, with a search for the band edges over many further k-points): 3 s on one H100 GPU.", "r²SCAN+SOC single point with band energies (8 atoms, 75 k-points, bands at 7 k-points): 17 s on 4 vCPUs (AMD EPYC 9R45).", "Together these used 37 vCPU-minutes and 3 s of an H100."]}}